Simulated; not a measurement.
{"material": "amorphous Al₈₀Na₂₀ oxide", "family": "silicate glasses and oxynitrides", "design": {"base": "Al", "second": "Na", "second_percent": 20, "third": null, "third_percent": 0, "fourth": null, "fourth_percent": 0, "nitrogen": 0}, "nominal_atomic_percent": {"Al": 34.78, "Na": 8.7, "O": 56.52}, "method": "One cell of this glass, which learned potentials quenched from the melt and DFT then relaxed. One cell's values scatter about the glass's. Springs kept the hot anions from pairing. So fast a quench leaves more disorder than a real glass has, and the composition may really crystallise or unmix. VASP then calculated the cells in r²SCAN+rVV10 at one k-point, without spin. A cell counts as relaxed if no force is over 0.15 eV/Å. A learned potential proposes how the ions follow a strain or a field, and directions in which it slides are pinned. That can leave one cell's modulus a fifth too high. The moduli are Voigt's averages, an upper bound. Neighbours are counted within 1.32 times the cation's usual distance to its three nearest anions, and their means are over the cations. The mean bond length averages each kind of bond's median. The formation energy is from the elements' crystals and molecules, whose runs had their own cutoff and k-meshes, with no correction. The electrons' responses are plain r²SCAN's. The spectrum is of independent electrons on a finer mesh, with the empty bands raised by HSE06's shift. Tauc's line is fitted where α is 30,000 to 200,000 per cm, and no gap is given where it ends well below the cells' lowest transitions. The index is at 633 nm, from ε∞ in a finite field, with that spectrum's dispersion.", "check_against_measurements": {"summary": "Against measurements on dense films and bulk glasses of oxides and oxynitrides, this method's mean error, and its root-mean-square error in a change, were: density 1% low and 5% (45 cases); Young's modulus 18% low and 21% (29 cases); index 1% high and 3% (34 cases); dielectric constant κ 3% low and 37% (76 cases); Tauc gap 13% low and 23% (31 cases, and 1 with no value). Over amorphous materials of all sorts, they were 1% high and 2% for 50 bond lengths, and 1% high and 13% for 53 coordination numbers. No formation energy or thermal conductivity was compared.", "properties": {"density": {"bar": "met", "least_change_taken_as_resolved": "12%"}, "Young's modulus": {"bar": "missed, with an error in a change of 21% (23% among films), against a bar of 11% and 64% for predicting no change", "least_change_taken_as_resolved": "26%"}, "refractive index": {"bar": "missed, with an error in a change of 4.1% among films, against a bar of 3.5% and 19% for predicting no change", "least_change_taken_as_resolved": "7%"}, "dielectric constant κ": {"bar": "missed, with an error in a change of 37% (45% among films), against a bar of 15% and 90% for predicting no change", "least_change_taken_as_resolved": "57%"}, "Tauc gap": {"bar": "missed, with an error in a change of 23%, against a bar of 9% and 39% for predicting no change", "least_change_taken_as_resolved": "26%"}, "mean bond length": {"bar": "missed, with an error in a change of 2.7% among films, against a bar of 2% and 22% for predicting no change", "least_change_taken_as_resolved": "4%"}, "mean coordination number": {"bar": "missed, with an error in a change of 13% (15% among films), against a bar of 10% and 69% for predicting no change", "least_change_taken_as_resolved": "17%"}}}, "atoms_in_the_cell": {"Al": 35, "Na": 9, "O": 57}, "density_g_per_cm3": 2.874, "youngs_modulus_gpa": 117.18, "mean_coordination": 4.636, "mean_bond_length_angstrom": 1.955, "formation_energy_ev_per_atom": -3.057, "bulk_modulus_gpa": 86.971, "shear_modulus_gpa": 45.937, "failures": [], "structure_from_the_learned_potential": {"cubic_cell_side_angstrom": 10.615, "positions_angstrom": {"Al": [[5.516, 6.855, 1.099], [0.505, 9.565, 5.68], [4.547, 1.971, 8.661], [5.241, 9.187, 8.394], [3.057, 2.225, 6.074], [5.697, 0.475, 5.436], [3.535, 4.588, 10.347], [10.405, 7.822, 10.176], [6.862, 0.55, 8.334], [6.526, 1.24, 0.667], [7.155, 8.797, 0.003], [2.503, 5.021, 7.6], [9.171, 6.661, 5.335], [8.689, 0.627, 4.389], [0.76, 2.414, 3.796], [9.474, 5.051, 0.159], [10.18, 4.26, 7.644], [1.153, 3.491, 1.507], [9.154, 9.843, 1.545], [1.867, 2.16, 9.034], [8.796, 2.865, 2.183], [10.364, 6.949, 2.404], [9.792, 1.295, 7.171], [1.409, 8.926, 2.894], [2.742, 6.088, 2.101], [2.933, 8.838, 0.261], [7.745, 5.442, 2.562], [5.097, 6.348, 9.032], [5.966, 6.699, 6.434], [5.304, 3.991, 6.691], [0.488, 7.273, 7.109], [1.378, 0.818, 0.88], [5.05, 5.615, 4.063], [6.358, 10.07, 2.585], [1.44, 10.065, 8.76]], "Na": [[5.803, 2.696, 3.537], [3.266, 8.209, 5.879], [6.793, 7.991, 4.048], [9.527, 1.864, 10.068], [7.98, 3.438, 5.398], [3.48, 0.531, 3.305], [1.805, 5.192, 4.781], [8.117, 6.608, 8.369], [6.955, 3.958, 9.799]], "O": [[10.318, 7.976, 5.593], [5.103, 5.277, 0.095], [5.937, 5.364, 7.706], [3.516, 3.986, 6.54], [1.72, 9.595, 4.446], [3.409, 5.69, 8.943], [7.602, 7.006, 5.971], [6.211, 8.506, 1.63], [9.662, 2.934, 6.686], [1.677, 1.842, 2.341], [1.562, 2.087, 5.267], [5.573, 9.864, 4.181], [9.849, 0.179, 5.712], [10.312, 0.355, 0.952], [0.842, 4.064, 3.212], [8.923, 8.514, 0.233], [5.528, 0.936, 2.05], [1.272, 3.874, 8.149], [0.548, 0.961, 8.253], [10.175, 7.304, 8.565], [3.58, 5.225, 3.32], [4.935, 6.988, 5.091], [6.865, 9.492, 9.002], [5.798, 2.636, 7.625], [10.323, 8.719, 2.443], [6.11, 6.095, 2.703], [4.415, 1.646, 5.154], [10.017, 5.631, 6.485], [8.159, 10.072, 3.157], [1.129, 2.501, 10.611], [3.101, 1.531, 7.71], [4.001, 9.126, 9.56], [1.312, 8.697, 10.02], [9.24, 4.578, 9.118], [5.887, 4.482, 5.133], [3.662, 7.327, 1.147], [2.285, 0.457, 9.961], [9.039, 6.405, 3.505], [7.697, 2.478, 0.862], [1.485, 7.073, 2.89], [5.564, 10.525, 7.176], [7.516, 10.414, 0.799], [2.299, 4.799, 0.952], [7.258, 1.255, 5.142], [2.327, 9.791, 1.667], [10.535, 6.423, 0.702], [5.793, 1.214, 9.677], [7.828, 3.866, 3.219], [6.246, 7.288, 10.067], [1.276, 9.122, 7.237], [9.637, 1.856, 3.471], [7.993, 5.597, 0.871], [3.56, 3.009, 9.66], [8.449, 1.041, 8.218], [9.977, 3.748, 1.209], [5.088, 7.64, 7.653], [1.953, 6.404, 6.727]]}}, "structure_relaxed_by_dft": {"cubic_cell_side_angstrom": 10.603, "positions_angstrom": {"Al": [[5.514, 6.847, 1.101], [0.513, 9.556, 5.678], [4.531, 1.956, 8.659], [5.235, 9.176, 8.381], [3.054, 2.225, 6.064], [5.682, 0.469, 5.419], [3.527, 4.583, 10.338], [10.396, 7.812, 10.163], [6.844, 0.565, 8.305], [6.509, 1.233, 0.661], [7.148, 8.787, 10.597], [2.506, 5.014, 7.587], [9.161, 6.66, 5.328], [8.68, 0.618, 4.388], [0.753, 2.422, 3.796], [9.465, 5.046, 0.158], [10.167, 4.255, 7.63], [1.147, 3.493, 1.502], [9.146, 9.833, 1.542], [1.861, 2.161, 9.018], [8.782, 2.855, 2.177], [10.353, 6.941, 2.404], [9.78, 1.291, 7.162], [1.415, 8.919, 2.895], [2.738, 6.08, 2.102], [2.936, 8.828, 0.268], [7.731, 5.434, 2.558], [5.088, 6.344, 9.024], [5.956, 6.689, 6.43], [5.313, 3.969, 6.69], [0.49, 7.263, 7.099], [1.381, 0.829, 0.876], [5.045, 5.596, 4.061], [6.349, 10.053, 2.577], [1.443, 10.053, 8.756]], "Na": [[5.783, 2.696, 3.522], [3.266, 8.21, 5.876], [6.777, 7.982, 4.044], [9.509, 1.865, 10.055], [7.979, 3.414, 5.373], [3.485, 0.544, 3.281], [1.81, 5.203, 4.768], [8.105, 6.599, 8.354], [6.944, 3.975, 9.817]], "O": [[10.313, 7.97, 5.584], [5.093, 5.272, 0.107], [5.927, 5.349, 7.701], [3.525, 3.973, 6.543], [1.73, 9.591, 4.445], [3.404, 5.683, 8.935], [7.594, 6.999, 5.968], [6.208, 8.491, 1.624], [9.651, 2.929, 6.673], [1.673, 1.85, 2.342], [1.554, 2.099, 5.267], [5.559, 9.844, 4.168], [9.833, 0.172, 5.711], [10.302, 0.365, 0.956], [0.822, 4.072, 3.205], [8.915, 8.502, 0.235], [5.512, 0.932, 2.046], [1.271, 3.868, 8.136], [0.545, 0.957, 8.247], [10.162, 7.303, 8.553], [3.578, 5.204, 3.311], [4.924, 6.97, 5.087], [6.856, 9.492, 8.987], [5.798, 2.607, 7.622], [10.316, 8.711, 2.437], [6.102, 6.092, 2.705], [4.408, 1.647, 5.14], [10.007, 5.627, 6.477], [8.152, 10.057, 3.153], [1.132, 2.504, 10.597], [3.092, 1.527, 7.697], [4.004, 9.113, 9.557], [1.314, 8.69, 10.018], [9.231, 4.57, 9.105], [5.884, 4.462, 5.128], [3.657, 7.321, 1.152], [2.288, 0.464, 9.948], [9.027, 6.397, 3.502], [7.681, 2.47, 0.856], [1.487, 7.066, 2.893], [5.554, 10.502, 7.152], [7.504, 10.401, 0.802], [2.293, 4.797, 0.952], [7.245, 1.245, 5.131], [2.329, 9.786, 1.666], [10.526, 6.415, 0.699], [5.774, 1.196, 9.665], [7.813, 3.857, 3.207], [6.242, 7.278, 10.05], [1.284, 9.111, 7.235], [9.621, 1.853, 3.473], [7.983, 5.59, 0.867], [3.555, 3.008, 9.646], [8.44, 1.04, 8.208], [9.959, 3.735, 1.199], [5.086, 7.626, 7.648], [1.956, 6.397, 6.714]]}}, "run_times": ["melt and quench on the learned potential PET-MAD-S 1.6 (with VASP's single points, to correct its pressure), 6 runs (97 to 101 atoms): 4,642 to 6,395 s each on 4 vCPUs (AMD EPYC, Intel Xeon).", "r²SCAN+rVV10 relaxation in VASP, 6 runs (97 to 101 atoms): 400 to 614 s each on 16 vCPUs (AMD EPYC).", "r²SCAN response to a field in VASP, 4 runs (97 to 101 atoms): 885 to 1,581 s each on 16 vCPUs (AMD EPYC).", "r²SCAN+rVV10 force constants in VASP, 4 runs (97 to 101 atoms): 695 to 1,132 s each on 16 vCPUs (AMD EPYC, Intel Xeon).", "r²SCAN+rVV10 elastic constants in VASP, 6 runs (97 to 101 atoms): 1,272 to 2,320 s each on 16 vCPUs (AMD EPYC, Intel Xeon).", "HSE06 levels in VASP, 4 runs (97 to 101 atoms): 90 to 165 s each on 16 vCPUs (AMD EPYC).", "r²SCAN optical spectrum in VASP, 4 runs (97 to 101 atoms): 432 to 588 s each on 16 vCPUs (AMD EPYC)."]}